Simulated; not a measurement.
{"formula": "ZnFeGeO4", "space_group": "P4_122", "property": "effective masses", "method": {"name": "r²SCAN+U without spin–orbit coupling or phonons, as the bare bands' conductivity masses, averaged over each edge's carriers at 300 K", "program": "The DFT code and BoltzTraP2 26.3.1"}, "notes": ["A carrier's mass is the harmonic mean over directions.", "The distance to the next band is the least at one k-point, among the states within 0.1 eV of the edge.", "The moments are held in their order, which a real crystal may have lost at 300 K. Another order, even of nearly the same energy, can halve or double a heavy mass.", "These masses can depend strongly on the U, and with the same U two codes differed by a quarter in one of our tests. Real carriers in such a crystal may hop as small polarons, which are left out.", "The remaining notes are on the crystal's structure and ground state.", "In our tests on oxides, the gap in r²SCAN with a U missed measured ones by 0.5 eV on average, and was about as often too wide as too narrow.", "r²SCAN+U can choose the wrong magnetic order, or give one to a crystal that really has none."], "caution": "Some of these results are doubtful; see the notes after them.", "structure": {"cell": {"a": 6.015, "c": 8.236}, "sites": [["Zn", "4a", 0, 0.2494, 0], ["Fe", "4c", 0.2408, 0.2408, 0.375], ["Ge", "4b", 0.5, 0.2548, 0], ["O", "8d", 0.0408, 0.2731, 0.7471], ["O", "8d", 0.2725, 0.4812, 0.9813]], "relaxed_in": "r²SCAN+U (U = 2.5 eV on Fe)", "starting_structure": "a calculated one from the Open Quantum Materials Database"}, "values": {"electron_mass_mₑ": 0.32, "electron_masses_by_direction_mₑ": {"in the ab plane": 0.31, "along c": 0.32}, "electron_density_of_states_mass_mₑ": 0.31, "effective_density_of_conduction_states_at_300_K_per_cm3": 4.4e+18, "conduction_bottom_at": "Γ", "distance_to_the_next_conduction_band_of_its_spin_eV": 1.66, "hole_mass_mₑ": 7.2, "hole_masses_by_direction_mₑ": {"in the ab plane": 9.2, "along c": 5.0}, "hole_density_of_states_mass_mₑ": 5.7, "effective_density_of_valence_states_at_300_K_per_cm3": 3.4e+20, "valence_top_at": "M", "distance_to_the_next_valence_band_of_its_spin_eV": 0.08}, "ground_state": {"method": "r²SCAN+U", "program": "dft", "energy_above_hull_meV_per_atom": 28, "magnetic_order": "antiferromagnetic"}, "notes_on_the_results": {"on_the_method": {"known_error": "We have no test on magnets or on bands as narrow as its holes', whose masses depend strongly on the functional and the U, and whose real carriers often hop as small polarons."}}, "run_times": {"this_property": ["r²SCAN+U single point with band energies, 6 runs (28 atoms, 180 k-points, spin-polarised): from 50 s (bands at 7 k-points) to 6.2 min (bands at 320 k-points) on 16 vCPUs, summing to 17 min.", "BoltzTraP2, band interpolation and Boltzmann transport (28 atoms, 6 bands, 319 irreducible k-points): 18 s on 4 vCPUs (AMD EPYC).", "Together these used 4.5 vCPU-hours."]}}